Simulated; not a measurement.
{"material": "amorphous SiO₂/largely crystalline HfO₂ with an oxide layer of 75% Nd and 25% In", "family": "dipole layers between amorphous silica and largely crystalline hafnia", "design": {"dopant": "In", "codopant": "Nd", "share": 75}, "added_cations_1e14_per_cm2": {"In": 1.81, "Nd": 5.44}, "method": "Learned potentials made this structure. NEP89 quenched the two films, and PET-MAD relaxed them, and then, with every mass set to 25 u, melted the middle of the stack at 5000 K, held it at 3200 K for 4.5 ps, cooled it to 1400 K in 9 ps and then to 100 K, and relaxed it. r²SCAN in our DFT code at 500 eV (PAW, Γ point, dipole correction) then relaxed it for up to 12 steps, towards 0.12 eV/Å. Atoms tagged 0 stayed where the potentials put them, and those tagged 2 moved as one body. The undoped stacks' and crystalline oxides' values were calculated beforehand in our DFT code, with the same PAW files. A threshold shift is the vacuum step of a blank, which is the same stack with a layer of HfO₂, less this stack's. The learned potential is poor for open 4f shells, so it melted La in place of Nd, and only the DFT relaxation tells the two apart. There Nd is trivalent, with its 4f electrons held in the core, so their levels are left out of the gap.", "check_against_measurements": "This method missed its check: for six elements, differences between mean shifts were 0.32 V off, where 0.25 was allowed and predicting no change gives 0.44. That supports a large change's direction, and not its size. The other quantities are unchecked. No measured shift was compared for In. No measured shift was compared for Nd.", "limits": "There is no silicon channel, gate metal or fixed charge, and the layer was put at the interface by hand. The potentials have no explicit long-range electrostatics. PET-MAD's energies favour large dipoles more than r²SCAN's do, so it probably exaggerates differences between layers. The slab's free faces can set its gap. The melt's height is fixed by an assumed volume for each oxide, which the added thickness mostly repeats.", "note": "This is one small glass. Its step scatters from glass to glass by 0.6 to 1.2 V, depending on the layer, so only the mean of many is a prediction. A state's shares are as our DFT code divides it among the atoms, and another division would give other shares.", "caution": "Some of these results are doubtful; see the notes after them.", "zero_of_the_shifts": "The blank only adds HfO₂ to HfO₂, which should shift nothing, yet its vacuum step lies 0.26 ± 0.05 V from that of the stack with no layer, for an unknown cause. So the zero of these shifts is unsure by about that much, and those from the blank were mostly more negative than the measured ones.", "threshold_shift_of_all_cells_V": {"mean": -0.506, "standard_error": 0.07, "cells": 128, "mean_from_the_stack_with_no_layer": -0.242}, "r2SCAN": {"vacuum_step_hafnia_less_silica_eV": -0.474, "slab_gap_eV": 2.475, "highest_filled_state_shares": {"Si": 0.0, "O": 0.96, "Hf": 0.04, "Nd": 0.0, "In": 0.0}, "lowest_empty_state_shares": {"Si": 0.03, "O": 0.49, "Hf": 0.01, "Nd": 0.02, "In": 0.45}, "threshold_shift_V": -1.309, "largest_force_left_eV_per_angstrom": 1.434, "dopants": {"In": {"effective_coordination_number": 4.33, "oxygen_bond_angstrom": 2.123, "share_of_its_oxygens_on_Si": 0.33, "share_of_its_oxygens_on_Hf": 0.56}, "Nd": {"effective_coordination_number": 5.27, "oxygen_bond_angstrom": 2.377, "share_of_its_oxygens_on_Si": 0.5, "share_of_its_oxygens_on_Hf": 0.57}}, "Si_O_Si_bridges": 40, "oxygens_on_one_Si": 16, "O_O_bonds": 0}, "structure_from_the_learned_potentials": {"cell_angstrom": [10.5, 10.5, 30.0], "elements": "Si Si Si O O Si O Si O O O O O Si O Si O Si O O O Si O O Si O O O O O Si Si Si O Si Si O Si O O O O Si O Si O O O O O Si Si O O O Si Si O O O Si O O Si O O O O O O O O O O Hf O Hf Hf Hf O O Hf O O O O O O Hf Hf O Hf Hf O O Hf Hf O O Hf Hf Hf O O O Hf O Hf O Hf Hf O O O O O Hf O O Hf O O O O O O O O O O Hf O O O O O Hf O O Hf O O O Hf Nd Nd In O O Nd Nd O O O O Nd O In O O O Nd O O", "tags": "01111111100001010101110111110010001100111110011111000000000100001001011121112222112112211221212212122121211122121112112211112121121122212122222111111111111111111111", "positions_angstrom": [[6.223, 4.49, 6.861], [5.968, 4.255, 9.952], [8.383, 3.172, 11.351], [2.895, 4.063, 14.146], [6.069, 3.423, 14.224], [0.5, 5.94, 11.285], [0.663, 5.104, 9.895], [9.118, 8.28, 14.772], [9.434, 6.194, 11.767], [4.187, 0.811, 6.21], [7.568, 8.087, 6.312], [6.368, 3.982, 8.389], [7.666, 4.291, 6.113], [0.211, 4.716, 17.647], [9.73, 7.758, 7.793], [1.85, 0.096, 12.886], [4.166, 2.169, 8.405], [5.319, 9.595, 11.598], [9.373, 4.705, 8.047], [8.874, 3.444, 12.892], [0.517, 1.075, 13.061], [1.491, 7.959, 14.722], [4.89, 8.663, 6.666], [10.47, 7.404, 14.584], [8.152, 6.562, 12.716], [5.244, 5.737, 10.14], [6.631, 6.643, 12.149], [4.598, 8.128, 11.461], [3.679, 10.112, 8.504], [10.27, 10.38, 7.521], [6.948, 9.454, 9.229], [9.988, 9.17, 8.535], [6.169, 7.696, 7.121], [6.127, 0.39, 8.686], [5.133, 6.576, 11.51], [2.726, 5.456, 13.296], [9.416, 6.224, 5.764], [9.2, 7.764, 6.258], [9.611, 3.112, 10.263], [1.391, 5.135, 12.4], [1.716, 9.389, 13.982], [10.095, 9.36, 11.432], [0.987, 8.916, 10.791], [8.571, 9.499, 9.212], [10.389, 3.931, 9.06], [9.468, 4.154, 16.707], [6.756, 9.41, 10.839], [7.371, 4.334, 10.813], [1.274, 7.351, 11.14], [5.718, 10.206, 13.007], [9.216, 4.729, 6.417], [3.746, 9.859, 6.884], [6.428, 7.874, 8.745], [5.076, 3.48, 6.256], [2.205, 9.547, 6.343], [0.645, 10.102, 6.188], [0.906, 2.618, 6.518], [0.977, 9.071, 9.155], [0.717, 1.18, 5.716], [5.047, 3.152, 10.648], [3.995, 2.358, 6.784], [5.842, 6.102, 6.823], [2.51, 2.918, 6.392], [4.596, 0.791, 9.167], [4.571, 0.365, 10.766], [0.59, 2.769, 8.138], [10.373, 3.712, 5.841], [2.113, 9.892, 11.454], [10.183, 8.895, 5.492], [8.26, 1.913, 15.379], [3.021, 1.15, 13.279], [4.128, 5.753, 12.519], [9.889, 4.704, 22.685], [4.921, 8.385, 20.373], [7.288, 1.232, 16.932], [3.678, 5.035, 18.223], [1.14, 0.57, 22.978], [6.388, 8.478, 24.075], [2.884, 3.231, 24.078], [6.388, 9.952, 22.686], [3.85, 1.933, 18.241], [9.992, 6.964, 20.321], [6.388, 1.979, 22.493], [6.777, 4.712, 16.319], [4.578, 5.668, 20.87], [4.636, 1.935, 24.45], [1.138, 1.94, 24.451], [4.749, 0.583, 20.83], [6.348, 6.633, 20.237], [9.888, 3.233, 24.078], [2.89, 9.954, 22.692], [10.13, 10.283, 20.173], [6.385, 3.23, 24.077], [8.646, 10.322, 17.269], [1.138, 7.188, 24.451], [9.891, 8.482, 24.079], [7.787, 4.717, 18.014], [2.889, 1.982, 22.492], [6.376, 10.118, 18.406], [4.638, 0.568, 22.977], [4.636, 5.816, 22.971], [7.934, 8.606, 18.027], [6.391, 7.228, 22.488], [2.72, 10.119, 18.775], [8.134, 1.935, 24.449], [3.034, 6.79, 17.193], [2.45, 6.817, 14.13], [2.019, 1.895, 19.176], [8.139, 7.185, 24.444], [1.138, 5.821, 22.975], [6.314, 9.89, 20.45], [1.134, 4.382, 24.504], [6.936, 6.749, 18.139], [1.323, 0.699, 20.837], [3.003, 3.263, 20.302], [4.637, 4.376, 24.499], [7.927, 3.763, 14.691], [1.03, 5.805, 20.809], [9.894, 1.984, 22.494], [2.889, 8.48, 24.077], [1.044, 3.619, 18.545], [9.756, 8.551, 18.874], [2.723, 7.278, 19.195], [8.275, 8.101, 13.356], [8.136, 4.377, 24.5], [7.552, 8.332, 20.059], [9.891, 9.954, 22.691], [0.188, 0.914, 18.637], [7.19, 2.71, 18.216], [6.387, 4.702, 22.685], [2.843, 8.915, 20.368], [8.224, 7.871, 16.068], [4.64, 7.183, 24.444], [2.887, 7.231, 22.491], [9.899, 7.234, 22.492], [0.831, 8.642, 20.721], [8.137, 5.816, 22.973], [8.237, 6.082, 20.898], [2.885, 4.704, 22.689], [8.138, 0.566, 22.978], [4.64, 9.625, 24.502], [8.137, 9.626, 24.503], [1.14, 9.63, 24.508], [2.82, 5.219, 20.008], [5.181, 2.08, 12.613], [8.63, 0.062, 12.599], [1.579, 2.491, 14.188], [9.474, 9.833, 14.764], [4.545, 8.274, 16.844], [6.034, 6.848, 15.466], [0.447, 0.006, 16.539], [5.443, 1.086, 16.196], [7.564, 1.775, 11.48], [1.781, 1.83, 16.092], [6.552, 4.702, 19.589], [5.327, 2.883, 20.218], [9.685, 5.597, 18.683], [4.368, 10.309, 17.458], [4.186, 5.773, 15.853], [1.795, 8.307, 16.269], [1.291, 5.688, 16.957], [4.317, 3.492, 16.363], [8.03, 5.749, 14.097], [8.198, 0.315, 20.779]]}, "structure_after_r2SCAN": {"cell_angstrom": [10.5, 10.5, 30.0], "elements": "Si Si Si O O Si O Si O O O O O Si O Si O Si O O O Si O O Si O O O O O Si Si Si O Si Si O Si O O O O Si O Si O O O O O Si Si O O O Si Si O O O Si O O Si O O O O O O O O O O Hf O Hf Hf Hf O O Hf O O O O O O Hf Hf O Hf Hf O O Hf Hf O O Hf Hf Hf O O O Hf O Hf O Hf Hf O O O O O Hf O O Hf O O O O O O O O O O Hf O O O O O Hf O O Hf O O O Hf Nd Nd In O O Nd Nd O O O O Nd O In O O O Nd O O", "tags": "01111111100001010101110111110010001100111110011111000000000100001001011121112222112112211221212212122121211122121112112211112121121122212122222111111111111111111111", "positions_angstrom": [[6.223, 4.49, 6.861], [6.016, 4.287, 9.947], [8.444, 3.156, 11.345], [3.098, 4.196, 14.009], [6.03, 3.183, 14.35], [0.573, 5.934, 11.303], [0.672, 5.055, 9.936], [9.422, 8.411, 14.737], [9.54, 6.185, 11.838], [4.187, 0.811, 6.21], [7.568, 8.087, 6.312], [6.368, 3.982, 8.389], [7.666, 4.291, 6.113], [1.085, 4.439, 17.95], [9.73, 7.758, 7.793], [1.888, 0.228, 12.835], [4.166, 2.169, 8.405], [5.358, 9.648, 11.592], [9.373, 4.705, 8.047], [9.101, 3.49, 12.818], [0.504, 1.123, 12.915], [1.846, 8.11, 14.705], [4.89, 8.663, 6.666], [10.809, 7.605, 14.542], [8.218, 6.6, 12.715], [5.383, 5.804, 10.039], [6.817, 6.815, 11.947], [4.673, 8.184, 11.379], [3.679, 10.112, 8.504], [10.27, 10.38, 7.521], [6.954, 9.465, 9.23], [9.988, 9.17, 8.535], [6.169, 7.696, 7.121], [6.127, 0.39, 8.686], [5.293, 6.666, 11.396], [2.952, 5.592, 13.191], [9.416, 6.224, 5.764], [9.2, 7.764, 6.258], [9.593, 3.048, 10.194], [1.519, 5.154, 12.41], [1.95, 9.672, 14.13], [10.097, 9.285, 11.409], [1.008, 8.888, 10.787], [8.571, 9.499, 9.212], [10.389, 3.931, 9.06], [10.354, 3.465, 17.416], [6.801, 9.493, 10.843], [7.415, 4.309, 10.829], [1.347, 7.328, 11.088], [5.719, 10.298, 12.99], [9.216, 4.729, 6.417], [3.746, 9.859, 6.884], [6.428, 7.874, 8.745], [5.076, 3.48, 6.256], [2.205, 9.547, 6.343], [0.645, 10.102, 6.188], [0.906, 2.618, 6.518], [0.977, 9.071, 9.155], [0.717, 1.18, 5.716], [5.063, 3.208, 10.619], [3.995, 2.358, 6.784], [5.842, 6.102, 6.823], [2.51, 2.918, 6.392], [4.596, 0.791, 9.167], [4.58, 0.392, 10.758], [0.59, 2.769, 8.138], [10.373, 3.712, 5.841], [2.117, 9.841, 11.499], [10.183, 8.895, 5.492], [8.712, 2.043, 15.381], [3.001, 1.401, 13.009], [4.312, 5.784, 12.345], [10.866, 4.652, 22.741], [5.859, 8.261, 20.524], [7.952, 1.122, 16.982], [4.452, 4.99, 18.07], [2.117, 0.517, 23.034], [7.366, 8.426, 24.131], [3.862, 3.179, 24.133], [7.366, 9.899, 22.741], [3.945, 1.49, 17.575], [10.978, 6.879, 20.366], [7.366, 1.927, 22.548], [7.692, 4.6, 16.339], [5.53, 5.512, 20.872], [5.614, 1.882, 24.506], [2.116, 1.887, 24.506], [5.842, 0.67, 20.892], [7.33, 6.535, 20.318], [10.866, 3.181, 24.133], [3.867, 9.902, 22.747], [11.05, 10.178, 20.14], [7.363, 3.178, 24.132], [9.448, 10.318, 17.344], [2.116, 7.135, 24.506], [10.869, 8.43, 24.135], [8.666, 4.433, 18.047], [3.866, 1.93, 22.548], [7.195, 9.924, 18.446], [5.616, 0.515, 23.032], [5.614, 5.764, 23.026], [8.798, 8.53, 18.08], [7.369, 7.176, 22.544], [3.822, 9.973, 19.221], [9.112, 1.883, 24.504], [3.547, 6.728, 17.103], [2.722, 7.036, 13.891], [2.986, 1.614, 19.301], [9.117, 7.132, 24.5], [2.115, 5.769, 23.03], [7.217, 9.82, 20.491], [2.112, 4.329, 24.559], [7.748, 6.649, 18.181], [2.098, 0.697, 20.914], [4.301, 3.023, 20.062], [5.614, 4.324, 24.554], [7.89, 3.632, 14.514], [2.051, 5.737, 20.876], [10.872, 1.932, 22.549], [3.867, 8.428, 24.133], [2.059, 3.624, 18.998], [10.629, 8.458, 18.913], [3.504, 7.06, 19.187], [8.459, 8.088, 13.428], [9.114, 4.325, 24.555], [8.44, 8.244, 20.072], [10.868, 9.902, 22.746], [1.227, 0.699, 18.544], [7.751, 2.566, 18.327], [7.365, 4.649, 22.741], [3.791, 8.487, 20.513], [8.659, 7.934, 16.076], [5.617, 7.13, 24.5], [3.865, 7.179, 22.546], [10.877, 7.181, 22.547], [1.744, 8.579, 20.77], [9.115, 5.764, 23.028], [9.235, 6.09, 21.005], [3.863, 4.652, 22.744], [9.116, 0.514, 23.033], [5.618, 9.572, 24.558], [9.115, 9.574, 24.558], [2.118, 9.578, 24.563], [3.743, 4.949, 19.925], [5.176, 2.075, 12.526], [8.688, 0.009, 12.578], [1.486, 2.852, 13.706], [9.649, 9.981, 14.68], [5.085, 8.098, 16.936], [6.656, 6.625, 15.958], [0.944, 0.387, 16.326], [6.268, 0.644, 16.212], [7.585, 1.802, 11.638], [1.742, 2.386, 15.655], [7.72, 4.636, 19.774], [6.468, 2.909, 20.409], [10.602, 5.58, 18.725], [5.082, 10.104, 17.495], [4.574, 5.79, 15.672], [2.256, 8.268, 16.246], [2.037, 5.198, 16.813], [4.083, 3.522, 16.181], [7.923, 5.682, 14.009], [9.137, 0.218, 20.803]]}, "notes_on_the_results": {"known_limit": "Where our DFT code holds a lanthanide's 4f shell in the core, it uses pslibrary's PAW files with an added f projector. That projector was set by agreement with VASP, so a repeat in VASP isn't wholly independent. "}, "run_times": ["melt and quench of 2 cells with the learned potential PET-MAD, 64 runs (164 atoms): 2,383 to 6,488 s each on 4 vCPUs (AMD EPYC, Intel Xeon).", "r²SCAN relaxation in our DFT code, 128 runs (164 atoms): 178 to 1,226 s each on 16 vCPUs (AMD EPYC, Intel Xeon).", "HSE06 single point in our DFT code, 4 runs (164 atoms): 500 to 1,017 s each on 16 vCPUs (AMD EPYC, Intel Xeon)."]}